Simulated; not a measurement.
{"material": "amorphous Hf₉₁Te₉ oxide", "nominal_atomic_percent": {"Hf": 30.33, "O": 66.67, "Te": 3.0}, "how_its_cells_were_made": "The learned potential PET-MAD-S 1.6 cooled 6 melts of about 99 atoms (starting temperature 4200 to 4500 K) at 93 to 99 K/ps, with its pressure corrected to DFT's, to 45% of their starting temperature, and then to 300 K in a few ps. VASP, in r²SCAN+rVV10 without spin, then relaxed each glass's atoms and volume at 0 K. Springs kept the hot anions from pairing. So fast a quench leaves more disorder than a real glass has, and the composition may really crystallise or unmix.", "cell": "Number 4 of 6. One cell's values scatter about the glass's.", "atoms_in_the_cell": {"Hf": 30, "O": 66, "Te": 3}, "structure": {"method": "A learned potential's quench, last relaxed in r²SCAN+rVV10 by our DFT code.", "cubic_cell_side_angstrom": 10.815, "positions_angstrom": {"Hf": [[10.7, 5.71, 3.9], [4.48, 5.7, 0.16], [4.87, 2.28, 2.28], [2.36, 0.09, 1.46], [3.67, 2.81, 8.71], [6.21, 5.07, 8.04], [10.29, 2.0, 10.42], [8.47, 5.52, 10.52], [4.56, 7.69, 8.39], [7.56, 10.31, 8.96], [7.91, 10.65, 5.1], [4.95, 10.41, 7.12], [4.92, 10.16, 3.65], [5.13, 2.4, 5.54], [5.16, 9.53, 0.37], [2.83, 4.95, 6.14], [2.58, 7.24, 2.39], [7.54, 7.7, 2.64], [7.83, 4.31, 4.75], [7.94, 0.41, 1.8], [6.87, 2.72, 10.31], [4.95, 5.33, 3.55], [10.08, 9.39, 7.03], [10.57, 9.01, 3.26], [0.91, 1.91, 7.15], [7.22, 7.6, 6.31], [1.92, 10.28, 9.1], [8.36, 2.21, 7.44], [2.55, 8.12, 5.69], [2.13, 4.06, 1.15]], "O": [[9.7, 9.46, 4.99], [9.09, 1.09, 3.81], [6.7, 2.08, 1.4], [4.59, 0.3, 1.72], [3.22, 9.21, 2.45], [9.15, 7.48, 7.33], [3.27, 4.0, 10.29], [8.78, 3.6, 10.8], [4.49, 5.72, 8.92], [0.77, 10.75, 7.48], [10.23, 6.51, 10.43], [1.23, 7.76, 3.98], [3.29, 10.2, 10.6], [6.94, 3.27, 8.36], [6.06, 3.49, 3.74], [4.58, 6.65, 2.09], [5.59, 9.57, 9.02], [0.98, 5.37, 5.54], [3.84, 3.95, 4.74], [6.61, 5.5, 6.1], [0.84, 8.29, 6.57], [3.22, 6.73, 7.02], [4.33, 4.21, 1.85], [3.58, 9.73, 5.15], [5.32, 8.4, 6.55], [7.06, 10.32, 0.17], [6.64, 0.78, 7.76], [2.54, 6.1, 0.67], [9.44, 9.61, 9.03], [7.65, 6.93, 0.83], [7.17, 8.67, 4.54], [9.6, 1.35, 1.35], [2.08, 3.58, 7.36], [2.15, 1.52, 8.84], [0.86, 0.35, 10.8], [7.79, 9.46, 6.95], [8.41, 5.36, 8.51], [10.29, 2.48, 8.35], [9.21, 0.63, 6.58], [4.61, 7.71, 10.5], [8.81, 9.44, 2.28], [1.42, 5.26, 2.7], [0.56, 3.43, 0.27], [6.4, 4.77, 10.41], [3.26, 9.34, 7.88], [0.78, 0.07, 2.96], [2.73, 2.09, 1.73], [6.79, 0.31, 3.38], [4.01, 1.39, 6.97], [0.9, 8.42, 1.47], [9.59, 7.17, 3.02], [5.86, 0.15, 5.46], [5.03, 2.03, 9.94], [9.5, 4.11, 3.62], [8.34, 1.36, 9.57], [3.47, 6.57, 4.39], [0.64, 1.94, 5.15], [4.29, 1.38, 3.97], [9.09, 6.07, 5.39], [6.53, 7.09, 8.25], [1.03, 8.51, 9.53], [9.09, 3.9, 6.46], [6.91, 5.96, 3.57], [4.69, 3.86, 7.15], [7.2, 2.5, 5.7], [5.93, 8.92, 2.18]], "Te": [[10.76, 1.85, 3.38], [10.44, 8.38, 10.73], [9.86, 5.66, 7.19]]}}, "density": {"method": "The volume that VASP's r²SCAN+rVV10 gave after the learned potential's quench.", "known_error": "It was 4% from the measured density (root mean square) in 45 oxide glasses and dense films.", "g_per_cm3": 8.92}, "thermal_conductivity": {"method": "Calculated by the harmonic theory of Allen and Feldman, in r²SCAN+rVV10 without spin, by our plane-wave PAW DFT code. That relaxed the cell's atoms again at its volume, to 0.003 eV/Å, and found its force constants by perturbation theory, at 500 eV and Γ. They were interpolated to 4×4×4 wavevectors, with the long-ranged forces of the Born charges. A mode's diffusivity sums its couplings to the others by the heat flux, and we gave that sum's delta function a Gaussian's standard deviation of 1.1 meV, which is four spacings of the lower half of the modes. The modes have Bose–Einstein statistics, and the structure is frozen at every temperature. Anharmonicity, the long free paths of sound waves, any electrons' heat and a film's interfaces are left out.", "known_error": "It usually reads low, and it failed its check on films. For about 55 bulk oxide glasses at room temperature, it gave a median 0.8 of the measured value, and 0.65 to 1.1 for eight in ten. About a quarter of those were measured as diffusivities, which we multiplied by our own heat capacities. For 19 oxide and nitride films the median was 0.8 too, but that range was 0.5 to 1.6, and it predicted the changes between one laboratory's films no better than assuming none. In–Zn and In–Ga–Zn oxides read 0.45 to 0.75, and no oxide of Hf or Zr could be checked. Other temperatures are nearly unchecked, and the cold values can be much lower still, as Si₃N₄'s was at 100 K.", "at_300_k_w_per_m_k": 0.806, "along_x_y_and_z_at_300_k_w_per_m_k": [0.765, 0.799, 0.853], "by_temperature_w_per_m_k": {"100 K": 0.401, "150 K": 0.549, "200 K": 0.663, "250 K": 0.746, "300 K": 0.806, "400 K": 0.881, "500 K": 0.923, "600 K": 0.949}}, "dielectric_response": {"method": "Perturbation theory in r²SCAN+rVV10 by our DFT code, on a shifted 2×2×2 mesh, with the ions' part from the harmonic modes at Γ. One soft mode can dominate that part in a cell.", "known_error": "These weren't themselves checked against measurements. In 356 oxide cells both constants were a median 2% above those of a method in VASP, whose static constant erred by about 25% against measured oxides. That one was 1.6 to 1.8 times too high for five of nine films with much La or Zr, and only 0.4 to 0.6 of the four highest measured constants, those of Nb₂O₅, SrTa₂O₆, LaLuO₃ and a bismuth borate.", "electronic_dielectric_constant": 4.35, "static_dielectric_constant": 19.3, "mean_born_charges_e": {"Hf": 5.03, "O": -2.49, "Te": 4.4}}, "run_times": ["r²SCAN+rVV10 relaxation, perturbation theory with a field and Allen–Feldman sums in our DFT code (99 atoms): 803 s on 16 vCPUs (AMD EPYC)."]}